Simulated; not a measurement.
{"formula": "Mg6Ag5Al", "space_group": "Immm", "property": "Bader charges", "method": {"name": "r²SCAN, with Bader's analysis of the density", "program": "our DFT code", "known_error": "In our tests on over 100 crystals, our DFT code's and VASP's mean charges of an element differed by 0.01 e in the median, and by about 0.3 e at most, in perchlorates, where our DFT code's match a calculation with all the electrons."}, "notes": ["A Bader charge is not an oxidation state: in a salt it's usually smaller, and in an alloy it also counts how the atoms share the space.", "Our own script averages the atoms' charges, and gives any maximum of the density on a bond between two like atoms of a non-metal or metalloid to those atoms.", "Electrons between the atoms, as in an electride, count as an atom's unless the density has a maximum there."], "values": {"mean_charges_e": {"Mg": 1.55, "Ag": -1.61, "Al": -1.24}, "mean_basin_volumes_Å3": {"Mg": 6.3, "Ag": 30.2, "Al": 29.3}}, "structure": {"cell": {"a": 4.64, "b": 6.708, "c": 13.995}, "sites": [["Mg", "4g", 0, 0.2418, 0], ["Mg", "8l", 0, 0.2536, 0.3302], ["Ag", "2b", 0, 0.5, 0.5], ["Ag", "4i", 0, 0, 0.1666], ["Ag", "4j", 0.5, 0, 0.3394], ["Al", "2c", 0.5, 0.5, 0]], "relaxed_in": "r²SCAN", "starting_structure": "a calculated one from the Alexandria database"}, "ground_state": {"method": "r²SCAN", "program": "our DFT code", "energy_above_hull_meV_per_atom": 24, "magnetic_order": "none"}, "run_times": {"this_property": ["Our DFT code, r²SCAN single point with Bader charges (12 atoms, 432 k-points): 12 s on 16 vCPUs (AMD EPYC)."]}}